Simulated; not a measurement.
{"material": "amorphous Sn₇₈Zn₂₂ oxide", "family": "amorphous oxide semiconductors", "design": {"base": "Sn", "second": "Zn", "second_percent": 22, "third": null, "third_percent": 0, "fourth": null, "fourth_percent": 0}, "nominal_atomic_percent": {"O": 64.03, "Sn": 28.06, "Zn": 7.91}, "method": "One cell of this glass, which learned potentials quenched from the melt and DFT then relaxed. One cell's values scatter about the glass's. Springs kept the hot anions from pairing. So fast a quench leaves more disorder than a real glass has, and the composition may really crystallise or unmix. VASP then calculated the cells in r²SCAN+rVV10 at one k-point, without spin. A cell counts as relaxed if no force is over 0.15 eV/Å. A learned potential proposes how the ions follow a strain or a field, and directions in which it slides are pinned. That can leave one cell's modulus a fifth too high. The moduli are Voigt's averages, an upper bound. Neighbours are counted within 1.32 times the cation's usual distance to its three nearest anions, and their means are over the cations. The mean bond length averages each kind of bond's median. The formation energy is from the elements' crystals and molecules, whose runs had their own cutoff and k-meshes, with no correction. The electrons' responses are plain r²SCAN's. ε∞ is from our DFT code, by perturbation theory on a 3×3×3 mesh, with the cells as VASP had relaxed them. The ions' part of κ is VASP's, with Born charges from a finite field at one k-point. The spectrum is VASP's, of independent electrons on a 3×3×3 mesh, with the empty bands raised by HSE06's shift. Tauc's line is fitted where α is 30,000 to 200,000 per cm, and no gap is given where it ends well below the cells' lowest transitions. The index is at 633 nm, from our DFT code's ε∞, with that spectrum's dispersion.", "check_against_measurements": {"summary": "Against measurements on dense films and bulk glasses of oxides and oxynitrides, this method's mean error, and its root-mean-square error in a change, were: density 1% low and 5% (45 cases); Young's modulus 18% low and 21% (29 cases); index 1% high and 3% (34 cases); dielectric constant κ 3% low and 37% (76 cases); Tauc gap 13% low and 23% (31 cases, and 1 with no value). Over amorphous materials of all sorts, they were 1% high and 2% for 50 bond lengths, and 1% high and 13% for 53 coordination numbers. No formation energy or thermal conductivity was compared. Those cases had ε∞ from VASP's finite field at one k-point, so the index and κ with our DFT code's ε∞ haven't been compared with measurements.", "properties": {"density": {"bar": "met", "least_change_taken_as_resolved": "12%"}, "Young's modulus": {"bar": "missed, with an error in a change of 21% (23% among films), against a bar of 11% and 64% for predicting no change", "least_change_taken_as_resolved": "26%"}, "refractive index": {"bar": "missed, with an error in a change of 4.1% among films, against a bar of 3.5% and 19% for predicting no change", "least_change_taken_as_resolved": "7%"}, "dielectric constant κ": {"bar": "missed, with an error in a change of 37% (45% among films), against a bar of 15% and 90% for predicting no change", "least_change_taken_as_resolved": "57%"}, "mean bond length": {"bar": "missed, with an error in a change of 2.7% among films, against a bar of 2% and 22% for predicting no change", "least_change_taken_as_resolved": "4%"}, "mean coordination number": {"bar": "missed, with an error in a change of 13% (15% among films), against a bar of 10% and 69% for predicting no change", "least_change_taken_as_resolved": "17%"}}}, "atoms_in_the_cell": {"O": 64, "Sn": 28, "Zn": 8}, "density_g_per_cm3": 6.396, "youngs_modulus_gpa": 121.728, "mean_coordination": 5.528, "mean_bond_length_angstrom": 2.054, "formation_energy_ev_per_atom": -1.712, "static_dielectric_constant": 14.331, "refractive_index": 2.136, "bulk_modulus_gpa": 116.527, "shear_modulus_gpa": 45.904, "electronic_dielectric_constant": 4.295, "hse06_gap_between_levels_at_gamma_ev": 2.097, "failures": [], "structure_from_the_learned_potential": {"cubic_cell_side_angstrom": 10.836, "positions_angstrom": {"O": [[2.529, 10.228, 6.78], [0.944, 3.834, 6.709], [7.685, 2.703, 5.181], [8.907, 4.522, 9.594], [1.499, 8.523, 8.566], [5.109, 0.113, 3.75], [8.674, 7.621, 10.368], [7.825, 0.204, 6.992], [6.742, 3.464, 0.356], [3.554, 9.068, 4.691], [0.028, 3.36, 4.108], [3.856, 4.924, 1.365], [0.104, 0.323, 7.965], [0.163, 1.191, 2.647], [4.1, 7.623, 7.362], [8.021, 0.328, 3.804], [4.731, 2.011, 5.347], [5.239, 10.056, 6.626], [9.146, 8.06, 2.46], [3.938, 10.555, 9.446], [10.495, 6.347, 4.823], [3.7, 2.416, 10.336], [2.247, 1.707, 7.938], [9.627, 2.575, 7.314], [6.679, 9.12, 2.139], [2.342, 6.323, 5.74], [5.292, 5.663, 9.774], [0.122, 6.365, 0.019], [9.306, 8.619, 5.007], [3.007, 7.353, 0.331], [1.687, 0.239, 10.743], [6.904, 6.029, 1.078], [5.214, 4.905, 5.368], [10.339, 0.813, 5.28], [5.638, 1.145, 0.794], [8.063, 2.484, 2.422], [9.462, 8.63, 7.868], [0.606, 9.51, 2.23], [8.051, 1.439, 9.29], [3.619, 9.761, 1.801], [10.272, 9.786, 10.079], [0.463, 3.461, 9.359], [6.748, 4.003, 7.37], [9.077, 5.082, 6.394], [3.266, 1.894, 2.011], [9.793, 1.92, 0.369], [2.441, 5.245, 9.735], [1.157, 3.868, 1.297], [7.723, 5.549, 3.842], [2.091, 1.258, 4.763], [6.305, 8.427, 4.588], [7.285, 6.896, 6.621], [9.295, 4.803, 1.641], [1.01, 8.867, 4.95], [5.545, 8.391, 10.707], [5.613, 3.557, 2.885], [1.41, 6.821, 2.536], [5.672, 1.837, 7.952], [3.56, 4.292, 7.708], [2.561, 4.2, 3.901], [8.471, 10.618, 0.919], [10.633, 6.386, 7.894], [4.581, 7.028, 2.699], [7.2, 9.827, 9.257]], "Sn": [[5.668, 10.731, 8.376], [10.821, 7.858, 3.552], [1.663, 2.613, 3.018], [4.921, 8.971, 3.192], [9.297, 7.195, 6.434], [7.383, 4.449, 2.265], [4.884, 3.384, 6.693], [7.913, 9.197, 3.734], [1.095, 4.988, 5.038], [4.758, 3.121, 1.091], [3.874, 0.178, 5.357], [1.915, 10.506, 8.713], [10.587, 7.786, 9.397], [4.955, 6.688, 0.676], [1.942, 5.727, 0.812], [10.255, 3.852, 0.208], [7.37, 8.952, 0.253], [10.631, 0.07, 0.914], [0.638, 1.769, 6.602], [2.469, 3.375, 9.095], [7.208, 5.077, 5.648], [2.493, 8.21, 6.263], [7.672, 2.16, 7.284], [3.681, 0.442, 0.532], [9.272, 1.917, 3.988], [9.062, 10.524, 8.479], [10.135, 4.42, 7.952], [7.694, 1.615, 0.466]], "Zn": [[7.085, 5.1, 9.909], [3.852, 6.159, 8.559], [6.272, 1.66, 3.937], [0.841, 10.626, 4.174], [9.124, 6.641, 1.131], [5.73, 8.089, 6.406], [2.203, 8.505, 1.643], [4.291, 5.233, 3.621]]}}, "structure_relaxed_by_dft": {"cubic_cell_side_angstrom": 10.814, "positions_angstrom": {"O": [[2.517, 10.226, 6.761], [0.954, 3.829, 6.687], [7.668, 2.719, 5.178], [8.894, 4.516, 9.569], [1.5, 8.504, 8.536], [5.096, 0.118, 3.736], [8.651, 7.587, 10.321], [7.812, 0.202, 6.965], [6.725, 3.455, 0.349], [3.539, 9.044, 4.682], [0.021, 3.362, 4.097], [3.853, 4.908, 1.351], [0.108, 0.33, 7.958], [0.167, 1.19, 2.637], [4.084, 7.617, 7.349], [8.01, 0.333, 3.792], [4.729, 2.007, 5.361], [5.23, 10.037, 6.612], [9.111, 8.042, 2.442], [3.921, 10.525, 9.431], [10.47, 6.338, 4.813], [3.692, 2.41, 10.315], [2.259, 1.707, 7.92], [9.616, 2.57, 7.285], [6.649, 9.127, 2.122], [2.342, 6.31, 5.728], [5.276, 5.652, 9.733], [0.125, 6.361, 0.03], [9.275, 8.605, 4.99], [2.992, 7.337, 0.327], [1.676, 0.243, 10.726], [6.888, 6.024, 1.072], [5.207, 4.895, 5.365], [10.314, 0.809, 5.274], [5.628, 1.125, 0.782], [8.049, 2.484, 2.415], [9.451, 8.612, 7.838], [0.592, 9.481, 2.234], [8.061, 1.449, 9.272], [3.606, 9.735, 1.794], [10.26, 9.752, 10.062], [0.464, 3.44, 9.34], [6.746, 4.001, 7.381], [9.065, 5.07, 6.378], [3.263, 1.888, 2.007], [9.773, 1.907, 0.375], [2.422, 5.235, 9.72], [1.159, 3.845, 1.296], [7.706, 5.544, 3.834], [2.089, 1.268, 4.753], [6.289, 8.397, 4.571], [7.276, 6.882, 6.611], [9.28, 4.784, 1.642], [0.995, 8.844, 4.952], [5.524, 8.383, 10.67], [5.603, 3.542, 2.887], [1.393, 6.779, 2.548], [5.66, 1.836, 7.966], [3.544, 4.296, 7.689], [2.566, 4.191, 3.889], [8.463, 10.585, 0.922], [10.628, 6.37, 7.877], [4.568, 7.01, 2.685], [7.188, 9.822, 9.254]], "Sn": [[5.647, 10.702, 8.368], [10.786, 7.849, 3.542], [1.663, 2.604, 3.015], [4.901, 8.951, 3.184], [9.283, 7.181, 6.415], [7.366, 4.446, 2.257], [4.882, 3.383, 6.701], [7.886, 9.186, 3.717], [1.095, 4.981, 5.018], [4.753, 3.11, 1.088], [3.872, 0.179, 5.347], [1.913, 10.488, 8.696], [10.571, 7.766, 9.377], [4.942, 6.675, 0.658], [1.936, 5.708, 0.822], [10.234, 3.832, 0.207], [7.358, 8.915, 0.254], [10.607, 0.063, 0.915], [0.647, 1.764, 6.585], [2.466, 3.37, 9.073], [7.199, 5.06, 5.639], [2.474, 8.199, 6.259], [7.662, 2.154, 7.281], [3.666, 0.437, 0.535], [9.252, 1.924, 3.988], [9.049, 10.5, 8.456], [10.123, 4.409, 7.933], [7.674, 1.601, 0.467]], "Zn": [[7.066, 5.08, 9.854], [3.82, 6.162, 8.539], [6.248, 1.677, 3.921], [0.839, 10.602, 4.173], [9.109, 6.618, 1.118], [5.713, 8.056, 6.39], [2.191, 8.474, 1.653], [4.287, 5.234, 3.621]]}}, "run_times": ["melt and quench on the learned potential PET-MAD-S 1.6, 3 runs (100 atoms): 2,431 to 4,134 s each on 16 vCPUs (Intel Xeon).", "r²SCAN response to a field in our DFT code, 4 runs (100 atoms): 27 to 37 s each on one H100."]}